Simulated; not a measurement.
{"formula": "SrMg2O3", "space_group": "Immm", "property": "Seebeck coefficient against doping and temperature", "of": {"carriers": "holes"}, "method": {"name": "Boltzmann equation at a constant relaxation time, on HSE06's bands with spin–orbit coupling, as our own script fitted them to its levels and r²SCAN's", "program": "The DFT code and BoltzTraP2 26.3.1", "known_error": "In our only tests with gaps over 1 eV in r²SCAN, on three oxides and TiCoSb, whose gaps reach 2.2 eV, it fell short of all 14 measured coefficients, typically by a third."}, "notes": ["BoltzTraP2 interpolated the bands from 186 k-points that symmetry leaves distinct, and misses further points near the edges by about 1 meV.", "Each mass is that of one parabolic band with as many holes and the same conductivity or Seebeck coefficient.", "The values without an axis are for grains of all orientations side by side.", "While one sign of carrier conducts, the coefficient depends on how the relaxation time changes with energy, and not on its length. The second set of values has scattering in proportion to the density of states, which in doped crystals missed measurements by more, nearly always falling short, and sometimes had the wrong sign.", "Doping only moves the Fermi level in the static crystal's bands, which is crude at 10²¹ per cm³. Phonon drag and polarons are left out, and whether the crystal can be so doped or so heated isn't calculated.", "The remaining notes are on the crystal's structure and ground state.", "The gap in r²SCAN is typically 20 to 30% too narrow, by our tests."], "values": {"net_doping_per_cm3": [1e+18, 1e+19, 1e+20, 1e+21], "seebeck_coefficient_microvolt_per_K": {"300 K": [513, 317, 141, 64], "600 K": [634, 437, 251, 139], "900 K": [746, 549, 357, 205]}, "seebeck_coefficient_with_scattering_by_density_of_states_microvolt_per_K": {"300 K": [452, 258, 90, -17], "600 K": [550, 352, 163, 14], "900 K": [627, 429, 235, 65]}, "seebeck_coefficient_by_axis_microvolt_per_K": {"a": {"300 K": [521, 326, 152, 97], "600 K": [673, 476, 294, 185], "900 K": [797, 599, 407, 245]}, "b": {"300 K": [508, 312, 135, 48], "600 K": [619, 422, 235, 119], "900 K": [727, 529, 338, 189]}, "c": {"300 K": [521, 325, 149, 61], "600 K": [640, 442, 255, 127], "900 K": [737, 539, 346, 185]}}, "conductivity_over_relaxation_time_1e18_per_ohm_m_s": {"300 K": [0.026, 0.26, 2.4, 16], "600 K": [0.02, 0.2, 1.9, 13], "900 K": [0.014, 0.14, 1.3, 11]}, "conductivity_over_relaxation_time_by_axis_1e18_per_ohm_m_s": {"a": {"300 K": [0.014, 0.14, 1.3, 12], "600 K": [0.012, 0.12, 1.2, 11], "900 K": [0.011, 0.11, 1.0, 9.7]}, "b": {"300 K": [0.05, 0.5, 4.5, 24], "600 K": [0.036, 0.36, 3.3, 20], "900 K": [0.023, 0.22, 2.1, 16]}, "c": {"300 K": [0.015, 0.15, 1.5, 11], "600 K": [0.013, 0.13, 1.2, 8.8], "900 K": [0.0086, 0.086, 0.83, 6.6]}}, "fermi_level_below_the_valence_band_top_eV": {"300 K": [-0.09, -0.03, 0.05, 0.22], "600 K": [-0.25, -0.13, 0.0, 0.17], "900 K": [-0.45, -0.28, -0.09, 0.11]}, "conductivity_mass_in_electron_masses": {"300 K": [1.1, 1.1, 1.2, 1.8], "600 K": [1.4, 1.4, 1.5, 2.1], "900 K": [2.0, 2.0, 2.1, 2.6]}, "seebeck_mass_in_electron_masses": {"300 K": [1.2, 1.2, 1.2, 2.2], "600 K": [1.5, 1.5, 1.6, 2.7], "900 K": [2.4, 2.4, 2.5, 3.3]}, "highest_power_factor_over_relaxation_time_1e10_W_per_m_K2_s": {"300 K": 6.4, "600 K": 26, "900 K": 45}, "doping_at_that_power_factor_per_cm3": {"300 K": 1e+21, "600 K": 1e+21, "900 K": 1e+21}, "seebeck_coefficient_at_that_power_factor_microvolt_per_K": {"300 K": 64, "600 K": 139, "900 K": 205}, "with_a_coefficient_of_at_least_100_microvolt_per_K": {"highest_power_factor_over_relaxation_time_1e10_W_per_m_K2_s": {"300 K": 4.8}, "doping_at_that_power_factor_per_cm3": {"300 K": 1e+20}, "seebeck_coefficient_at_that_power_factor_microvolt_per_K": {"300 K": 138}}, "gap_of_these_bands_eV": 4.98}, "structure": {"cell": {"a": 3.354, "b": 4.139, "c": 10.55}, "sites": [["Sr", "2a", 0, 0, 0], ["Mg", "4i", 0, 0, 0.3104], ["O", "2c", 0.5, 0.5, 0], ["O", "4j", 0.5, 0, 0.2014]], "relaxed_in": "r²SCAN", "starting_structure": "a calculated one from the Open Quantum Materials Database"}, "ground_state": {"method": "r²SCAN", "program": "dft", "energy_above_hull_meV_per_atom": 70, "magnetic_order": "none"}, "notes_on_the_results": {"notes": ["The bands are r²SCAN's, corrected by a fit to HSE06's own levels at 69 k-points. Near the edges the fit misses a point that is left out of it by about 3 meV, on average.", "The bands have a gap of 4.98 eV, against a gap of 4.09 eV in r²SCAN with spin–orbit coupling.", "Within 0.3 eV of their top, the valence bands have maxima at Γ (one valley), at Γ (one valley, 0.26 eV lower) and at the zone-boundary point k = (0.5, 0.5, 0) (2 valleys, 0.29 eV lower). Here k is in the reciprocal axes of the conventional cell. Valleys with a barrier of under 15 meV between them count as one.", "The highest power factor is sought among the dopings of 10¹⁷ to 10²¹ per cm³ that give the coefficient the carriers' own sign, and leave the Fermi level within 0.5 eV of the gap. At 300, 600 and 900 K it is still rising at one of those limits. At 300 K its coefficient is under 100 μV/K in size, so the carriers' own conduction of heat would leave a poor thermoelectric.", "The remaining notes are on the crystal's structure and ground state.", "The crystal's relaxation began in space group Pmmn with 12 atoms in the primitive cell, and ended within 0.03 Å of the higher symmetry of space group Immm."]}, "run_times": {"this_property": ["r²SCAN+SOC single point with band energies, 2 runs (6 atoms, 144 k-points): 7 s (bands at 96 k-points) and 8 s (bands at 98 k-points) on 16 vCPUs (AMD EPYC).", "r²SCAN+SOC single point with band energies, 2 runs (6 atoms, 144 k-points): 10 s (bands at 31 k-points) and 10 s (bands at 21 k-points) on 4 vCPUs (AMD EPYC).", "Gaussian-process model of a hybrid's correction to the bands, 3 runs: 1 to 2 s each on 4 vCPUs (AMD EPYC), summing to 4 s.", "HSE06+SOC single point with band energies, 2 runs (6 atoms, 72 k-points, light settings): 22 s (bands at 28 k-points) and 23 s (bands at 20 k-points) on 16 vCPUs (AMD EPYC).", "BoltzTraP2, band interpolation and Boltzmann transport (6 atoms, 6 bands, 186 irreducible k-points): 6 s on 4 vCPUs (AMD EPYC).", "BoltzTraP2, band interpolation and search for valleys (6 atoms, 6 bands, 186 irreducible k-points): 3 s on 4 vCPUs (AMD EPYC).", "Together these used 18 vCPU-minutes."]}}